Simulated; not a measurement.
{"formula": "RbN3", "space_group": "I4/mcm", "property": "relaxed structure and formation energy", "method": {"name": "r²SCAN", "program": "dft", "known_error": "On compounds other than oxides and halides in our tests, it missed measured formation enthalpies by 0.06 eV per atom and volumes by 1.6% on average. Its competing phases and elements may have used any of our builds. Put on one zero, their energies agreed within 0.13 meV per atom in nine of ten, but about one magnetic run in fifty ended in another state."}, "notes": ["A learned potential took the relaxation's first steps, and DFT finished it. No distortion of lower symmetry was looked for, except any that an order of spins or orbitals brings, so the crystal may be unstable against one.", "A label such as N1 counts that element's sites, in the structure's order.", "The formation energy is relative to bcc Rb and N₂ molecules.", "r²SCAN makes azides too stable beside N₂. In our tests without dispersion, 11 metal azides all came out below their measured formation enthalpies (Gray and Waddington, 1956, Proc. R. Soc. Lond. A 235, 106), by 0.5 to 1.1 eV for each N₃ group. So an azide can seem stable though the real one would release energy by giving off N₂.", "The gap in r²SCAN is typically 20 to 30% too narrow, by our tests."], "structure": {"cell": {"a": 6.314, "c": 7.481}, "sites": [["Rb", "4a", 0, 0, 0.25], ["N", "4d", 0, 0.5, 0], ["N", "8h", 0.1318, 0.6318, 0]], "relaxed_in": "r²SCAN", "before_relaxation": {"source": "a measured one from the Crystallography Open Database", "space_group": "I4/mcm", "cell": {"a": 6.31, "c": 7.519}, "sites": [["Rb", "4a", 0, 0, 0.25], ["N", "4d", 0, 0.5, 0], ["N", "8h", 0.131, 0.631, 0]]}}, "values": {"formation_energy_eV_per_atom": -0.183, "energy_above_hull_meV_per_atom": 0, "cohesive_energy_eV_per_atom": 3.96, "band_gap_eV": 4.7, "gap_is_direct": true, "least_direct_gap_eV": 4.7, "density_g_per_cm3": 2.84, "volume_Å3_per_atom": 18.64, "magnetic_order": "none", "dimensions_of_bonding": 3, "is_polar": false, "nearest_neighbours_Å": {"N–N": 1.18, "Rb–N": 3.1}, "neighbours": {"Rb": "8 N at 3.10 Å [RbN₈ square antiprism; 8 more N at 3.67 Å]", "N1": "2 N at 1.18 Å (180° apart)", "N2": "1 N at 1.18 Å and 4 Rb at 3.10 Å"}, "shortest_distances_of_other_pairs_Å": {"Rb–Rb": 3.74}, "lowest_mixture_of_other_formulas": [{"formula": "RbN4", "space_group": "P2_1/c", "share_of_atoms": 0.625, "formation_energy_eV_per_atom": -0.15, "structure_is_from": "Alexandria"}, {"formula": "RbN2", "space_group": "Immm", "share_of_atoms": 0.375, "formation_energy_eV_per_atom": -0.199, "structure_is_from": "Alexandria"}], "energy_above_that_mixture_meV_per_atom": -15}, "measured": ["Measured at an unlisted temperature: a = 6.310 Å and c = 7.519 Å (Mueller, Zeitschrift für anorganische und allgemeine Chemie 392, 159, 1972; COD 1538340). The relaxed volume is 0.4% smaller. In the measured cell, the relaxed fractional coordinates put every atom within 0.01 Å of its measured place.", "Measured: density 2.79 g/cm³ (tetragonal, 298 K).", "Measured: density 2.79 g/cm³.", "Measured: formation enthalpy -0.42 kJ/mol (298 K).", "Measured: formation enthalpy -0.29 kJ/mol."], "notes_on_the_results": {"notes": ["The hull is built from a list of measured and predicted phases of these elements, in the same method. Most of those were relaxed by a learned potential and then loosely by DFT, which in a few left the potential's cell as it was. Where a further search of such a phase's structure and magnetic order ended lower and lowers the hull, that result counts.", "Another structure of this formula, one from the Materials Project in space group P4/mmm, lies 19 meV per atom above the crystal.", "The relaxed crystal is itself among the listed phases, one from the Materials Project, and the Materials Project or the COD lists a sample in its space group.", "No moments survive from a start with parallel spins.", "The band gap is direct, at the zone-boundary point k = (0, 0, 1). Here k is in the reciprocal axes of the conventional cell."]}, "run_times": {"relaxation_and_ground_state": ["r²SCAN single point, 2 runs (8 atoms): 6 s (75 k-points, spin-polarised) and 9 s (7×7×7 k-mesh) on 4 vCPUs.", "r²SCAN relaxation (8 atoms, 75 k-points, 5 steps): 3 s on 4 vCPUs (AMD EPYC 9R05).", "r²SCAN single point with band energies, 3 runs (8 atoms, 75 k-points): from 4 s (bands at 60 k-points) to 9 s (bands at 19 k-points) on 4 vCPUs (Intel Xeon), summing to 17 s.", "Together these used 2.3 vCPU-minutes."]}}